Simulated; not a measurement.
{"formula": "NaTlHg2Cl8", "space_group": "P-1", "property": "orbital make-up of the electronic states", "method": {"name": "r²SCAN+rVV10, with Löwdin's projections of the states", "program": "our DFT code", "known_error": "In our tests on 61 crystals, our DFT code and VASP agreed within 0.05 eV on a centre and 1 point on a share nine times in ten, but another choice of orbitals often changes a share by 10 to 60% of itself, and typically moves a centre by 0.1 eV, or by 0.3 for an early metal's d and 0.7 for a metal's p."}, "notes": ["Our DFT code projects the states on free atoms' orbitals, made orthogonal by Löwdin's method, and our own script averages over energy, so counts and shares are approximate.", "A shell's centre is the mean energy of the middle 80% of its filled states, over all its element's atoms, and its marks are the means around their 10% and 90% points. Its count includes its share of the bonds, so a formally empty shell has one too.", "Energies are from the valence-band top, and states are counted down to −17 eV. A shell may have gaps between its marks, so its centre is a mean and needn't be a level. Weight in a distant band can pull a mark far out, and the centre too.", "The shares of the highest filled and the lowest empty state are means over any states that are degenerate with them. Those within 0.3 eV can differ, since a flatter band nearby can outweigh that state.", "The rest of the states lies in shells that aren't named, such as most elements' outer s, or in no orbital, as between the atoms. Most metals' empty p shells aren't projected on, so their neighbours' counts and shares take in part of that weight.", "These states are calculated without spin–orbit coupling, which would split Hg 5d and Tl 6p.", "The remaining notes are on the crystal's structure and ground state.", "The gap of a halide in r²SCAN+rVV10 is typically 25 to 35% too narrow, by our tests."], "values": {"filled_shells": {"Tl 6s": {"electrons_per_atom": 1.1, "centre_eV": -5.86, "lower_mark_eV": -12.7, "upper_mark_eV": -4.1}, "Tl 6p": {"electrons_per_atom": 1.3, "centre_eV": null, "lower_mark_eV": null, "upper_mark_eV": -1.7}, "Hg 5d": {"electrons_per_atom": 9.9, "centre_eV": -5.28, "lower_mark_eV": -6.1, "upper_mark_eV": -3.6}, "Cl 3p": {"electrons_per_atom": 5.5, "centre_eV": -1.49, "lower_mark_eV": -3.9, "upper_mark_eV": -0.4}}, "shares_within_0.3_eV_of_the_valence_band_top_percent": {"Cl 3p": 88, "Hg 5d": 9, "the rest": 3}, "shares_within_0.3_eV_of_the_conduction_band_bottom_percent": {"Cl 3p": 46, "Tl 6s": 33, "Hg 5d": 2, "the rest": 19}, "shares_of_the_highest_filled_state_percent": {"Cl 3p": 87, "Hg 5d": 10, "the rest": 3}, "shares_of_the_lowest_empty_state_percent": {"Cl 3p": 43, "Tl 6s": 29, "Hg 5d": 3, "the rest": 25}}, "structure": {"cell": {"a": 6.234, "b": 6.609, "c": 7.901, "alpha": 93.76, "beta": 99.74, "gamma": 91.46}, "sites": [["Na", "1a", 0, 0, 0], ["Tl", "1b", 0, 0, 0.5], ["Hg", "2i", 0.4855, 0.4998, 0.7528], ["Cl", "2i", 0.2306, 0.8544, 0.2906], ["Cl", "2i", 0.2529, 0.8741, 0.7582], ["Cl", "2i", 0.2409, 0.3645, 0.5042], ["Cl", "2i", 0.2478, 0.3685, 0.0135]], "relaxed_in": "r²SCAN+rVV10", "starting_structure": "a calculated one from the Alexandria database"}, "ground_state": {"method": "r²SCAN+rVV10", "program": "our DFT code", "energy_above_hull_meV_per_atom": 23, "magnetic_order": "none"}, "notes_on_the_results": {"notes": ["Part of Tl 6p lies far down, among the s bands, which pull its lower mark down to −14.1 eV, and can pull its centre too, which comes out at −6.99 eV, so neither is given as a value."]}, "run_times": {"this_property": ["Our DFT code, r²SCAN+rVV10 single point with density of states (12 atoms, 4×4×4 k-mesh, 567-point k-mesh for the density of states): 42 s on 16 vCPUs (Intel Xeon)."]}}